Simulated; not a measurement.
{"formula": "BaSi4O9", "space_group": "P321", "property": "point defect", "of": {"defect": "Al on Si's site", "site": ["Si", "1a", 0, 0, 0]}, "method": {"name": "HSE06 supercell at one k-point, with the atoms held where r²SCAN left them after a search in PBEsol, and corrected for its size", "program": "VASP 6.6.1, with our DFT code for the band gap and the permittivities, and pydefect 0.10.1 for the correction", "known_error": "Only two deep acceptors' levels were checked, which were 0.06 and 0.13 eV deeper than measured; it binds localised holes less deeply than our study in r²SCAN, by up to 2 eV in the widest gaps."}, "notes": ["This Al has no valence electron left to give once the defect's charge is −1, so at +1 the further holes are on the host's atoms. Only the nearest neighbours are listed, so longer bonds may be left out.", "The remaining notes are on the crystal's structure and ground state.", "The measured crystal that matches it was made under high pressure, and may be only metastable at normal pressure.", "A real form can lie above another if it is made at high pressure or temperature. DFT can also misrank two forms, as r²SCAN puts rutile above anatase, and hcp Co above bcc.", "The gap in r²SCAN is typically 20 to 30% too narrow, by our tests."], "caution": "Some of these results are doubtful; see the notes after them.", "structure": {"cell": {"a": 11.266, "c": 4.487}, "sites": [["Ba", "3e", 0.3343, 0, 0], ["Si", "1a", 0, 0, 0], ["Si", "2d", "1/3", "2/3", 0.9032], ["Si", "3f", 0.8188, 0, 0.5], ["Si", "6g", 0.1477, 0.6649, 0.4125], ["O", "3f", 0.5289, 0, 0.5], ["O", "6g", 0.0713, 0.1491, 0.7657], ["O", "6g", 0.1114, 0.7863, 0.33], ["O", "6g", 0.186, 0.6018, 0.1308], ["O", "6g", 0.2586, 0.7406, 0.6759]], "relaxed_in": "r²SCAN", "starting_structure": "a measured one from the Crystallography Open Database"}, "values": {"host_band_gap_eV": 6.45, "stable_charges": [1, -1], "further_charges_may_be_stable": true, "transition_levels": [{"charges": "+1/-1", "above_valence_band_eV": 0.87, "below_conduction_band_eV": 5.59}]}, "ground_state": {"method": "r²SCAN", "program": "our DFT code", "energy_above_hull_meV_per_atom": 30, "magnetic_order": "none"}, "notes_on_the_results": {"notes": ["Charges from +3 to −1 were calculated, in a supercell of 126 atoms whose images lie 11.3 Å apart. There, at one mean-value k-point, away from Γ, VASP relaxed 17 defect structures with PBEsol, and then, with r²SCAN, the best at each charge that the defect held. A relaxation stops, often at its first step in the second functional, once it is predicted to gain under 4 meV more in the first or 8 meV in the second, and that gain is counted. One that runs out of steps may have up to 50 meV left. The size correction (after Kumagai and Oba) uses a static permittivity of 8.3 to 9.2 by axis. Of three sites it is on the one that is lowest at a charge of −1, by 0.50 and 0.51 eV in PBEsol. Its other charges were started only there, and on another site its levels may differ. Of the four sites that Si has, only three were calculated.", "VASP then ran HSE06 on four of the defect's structures and on the perfect cell, with the atoms held. Those are the states that were stable in r²SCAN or might become so, and the hybrid hasn't tested any other charge. The valence-band top is the perfect cell's highest level, moved by r²SCAN's step from its k-point to the true top, and the gap of 6.5 eV is HSE06's by our DFT code.", "As the Fermi level rises through the gap, the defect's charge goes from +1 to −1. (+1/−1) lies 0.87 eV above the valence-band top and 5.59 eV below the conduction-band bottom. It takes more than one electron at once, but there the charge 0 lies 0.10 eV higher, so near that a negative U isn't shown.", "Counting from the valence-band top, the study from r²SCAN's energies, in the same gap, has (+1/0) unsettled at 0.05 eV; (0/−1) at 1.61 eV. That study's energy at a charge of 0 isn't plain r²SCAN's, whose self-interaction tends to spread a carrier. The trapped hole's energy is taken from its orbital, as calculated in the same structure without that carrier.", "At a charge of −1, it has 6 O at 1.90 Å, where Si had 6 O at 1.80 Å. At a charge of +1, it has 5 O at 1.79 to 1.88 Å, where Si had 6 O at 1.80 Å (of which 1 O is now 2.60 Å away), and lies 0.3 Å off the site, and 2 O atoms have moved 0.7 Å off their sites, and two O have formed a bond of 1.52 Å.", "At a charge of +1, HSE06 leaves a force of 1.2 eV/Å, net of any in the perfect cell, on an atom, so that state might gain up to some tenths of an eV by relaxing. With self-interaction taken out, the study in r²SCAN traps a hole 1.61 eV from the valence-band top, at a charge of 0. Methods can differ by half an eV or more on such a carrier, even on one structure.", "HSE06 often makes so wide a gap too narrow, by a few tenths of an eV or, in the widest, by over 2 eV, so levels may lie further from one edge or both than is given, and one just inside the true gap may be missed.", "The remaining notes are on the crystal's structure and ground state.", "The crystal's relaxation began in space group P3 with 42 atoms in the primitive cell, and ended within 0.03 Å of the higher symmetry of space group P321.", "Another structure of this formula, one from the Materials Project in space group P-6c2, lies 21 meV per atom below the crystal."]}, "run_times": {"this_property": ["Our DFT code, r²SCAN single point (42 atoms, 20 k-points): 67 s on 4 vCPUs (AMD EPYC 7R43).", "Our DFT code, HSE06 single point with band energies (42 atoms, 20 k-points, bands at 1 k-point): 3.0 min on 16 vCPUs (AMD EPYC).", "Our DFT code, r²SCAN single point with band energies (42 atoms, 45 k-points, bands at 4 k-points): 14 s on 16 vCPUs (AMD EPYC).", "Our DFT code, r²SCAN DFPT Γ-point phonons, permittivity and Born charges with their ground state (42 atoms, 20 k-points, further k-points of its own for the field's response): 2.5 min on 16 vCPUs (AMD EPYC).", "pydefect, finite-size charge corrections, 25 runs: 2 to 5 s each on 4 vCPUs, summing to 73 s.", "Its runs, timed or not, include those on the perfect crystal, and the semilocal search for the defect's structures."]}}